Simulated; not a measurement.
{"defect": "a dangling bond on Ga, backed by three N", "passivant": "Zn in place of the Ga", "place": "0.6 Å into the GaN from interface 1, the Ga face, (0001), of GaN under SiO₂", "stack": "SiO₂ on the polar faces of GaN", "series": ["one dangling bond's passivants (at H156, a dangling bond on Ga, backed by three N) in a stack of SiO₂ on the polar faces of GaN, by the passivant", "Zn in place of the Ga on the dangling bonds in a stack of SiO₂ on the polar faces of GaN"], "model": "The clean cell has 266 atoms and is 11.5 × 11.5 Å in the plane. It repeats 12 Å of GaN and 13 Å of amorphous SiO₂, with no vacuum. In the plane the GaN has r²SCAN's lattice constant (a = 3.184 Å). The film is one small, fully bonded network of about 2.3 g/cm³, which stands in for the glass. Interface 1 has 12 Ga–O bonds to the film. Interface 2 has seven N–Si and four N–Ga bonds to the film, with four Ga atoms in the film beside it. Both faces' bonding was chosen by counting electrons, to fill every bond and to offset the crystal's polarisation. The cell has one threefold Ga atom and three threefold O atoms. The cell is one of 48 networks that were annealed by switching bonds under a model of springs, with six H atoms on chosen sorts of site. The learned potential PET-MAD relaxed the lowest, and r²SCAN chose among eight for a low energy, a clean gap, a small field in the channel and a usual density. The cell was aged until 47 anneals and pushes with PET-MAD proposed nothing that r²SCAN put 0.01 eV lower. r²SCAN then relaxed its atoms and its period. A real interface has many local structures, and this is only one.", "method": "Plane-wave PAW DFT in our DFT code, with waves that fade out about a cutoff of 510 eV and end at 561, the one k-point (¼, ¼, ¼) and 0.01 eV of Gaussian smearing. The meta-GGA r²SCAN and the screened hybrid HSE06 each relaxed all the atoms, at a fixed lattice. The learned potential PET-MAD, which knows no charge, relaxed 12 starts of the bare defect and 17 with the passivant, and proposed their forms. Rough neutral single points, and then the relaxed states' orbitals, suggested which charges could be stable with the Fermi level between about -1.0 and 4.8 eV on HSE06's scale below. No charge past ±4 was tried, nor past ±2 in a cell that differs from the clean one only by an O atom or an added H. r²SCAN relaxed the likeliest forms, and any that were built by rule, with the charge +1, 0 or −1 when bare and +4, +3, +2, +1 or 0 with the passivant. HSE06 relaxed the lowest of them, and further starts. Each charge's lowest state was then solved again with a free spin and a search for lower electronic states. A charge counts only if it stays at the defect, and its periodic images are removed by this study's own solution of Komsa and Pasquarello's model for layered dielectrics. The single points are only of the charges that HSE06 holds. So small a cell can't show a shallow level. A layer's band edges are calculated apart, in the same functional on a k-mesh, and lined up by the potential at its inner atoms. They are the bulk material's, and lack a thin layer's confinement, though a monolayer's are those of the lone sheet. A crystal's have r²SCAN's shift from spin–orbit coupling, which nothing else has, and a glass's lie in the tails of its bands. No energy has vibrations or temperature.", "known_errors": "Against 10 measured activation energies of H₂'s reaction with dangling bonds and of the H's loss, with zero-point terms, HSE06 was 0.35 eV off on average (16% of their size). That missed our marks, but beat predicting no change between like cases. The others' mean misses were: HISS 0.36 eV (17%), r²SCAN 0.39 eV (18%). At the Si and Ge of a channel, its barriers counted from H₂ in the gas were on average 0.33 eV too low (21%), and its energies to free an H atom 0.48 eV too high (18%). Some of the measured barriers count from H₂ dissolved in the oxide, which could move that first error by 0.1 eV (6%) either way. Those are all in Si, SiGe, SiC or SiO₂, and no other material's, passivant's or step's energy was checked. r²SCAN's anharmonic X–H stretches were on average 2.6% from 12 measured ones, some of them on free surfaces. That failed our check, as it did no better between like cases than predicting no change. Against 10 measured levels of dangling bonds at Si and SiC under SiO₂, HSE06 was 0.58 eV off on average (28% of the gap). That failed our check, as it did no better between like cases than predicting no change. On Si its +1/0 levels were on average 0.31 eV too low (28%), and its 0/−1 levels 0.13 eV too high (12%). On SiC those of a C adatom over a second-layer C, which may not be the measured centre, were 2.01 eV too high (62%). On the hollow site, which was tried afterwards, its +1/0 level was 0.43 eV too low (13%), and its 0/−1 level 0.92 eV too high (28%). Against 46 measured levels of main-group defects in bulk crystals, placed in the middle of such stacks' channels, HSE06 gave a value for 43, and was 0.13 eV off on average (7% of the gap). That missed our marks, but beat predicting no change between like cases. Against 24 measured levels of transition metals placed likewise, HSE06 was 0.18 eV off on average (13% of the gap). That passed our check. Against 9 measured levels in insulators, which are less surely assigned, HSE06 gave a value for 7, and was 0.54 eV off on average (8% of the insulator's calculated gap), mostly too low. That missed our marks, but beat predicting no change between like cases. Against 36 measured valence offsets at insulators, HSE06 was 0.73 eV off on average (36% of their size), mostly too low. That missed our marks, but beat predicting no change between like cases. HSE06's isotropic hyperfine couplings were a median of 22% from 9 measured ones. That missed our marks, but beat predicting no change between like cases. This stack's HSE06 barrier for holes from GaN into amorphous SiO₂, at its (0001) face, is 1.16 eV (53%) under the median of 4 laboratories' measurements, which span 1.4 eV. This stack's HSE06 barrier for holes from GaN into amorphous SiO₂, at its (000-1) face, is 1.60 eV (60%) under the median of 2 laboratories' measurements, which span 1.1 eV. This stack's HSE06 barrier for electrons from GaN into amorphous SiO₂, at its (0001) face, is 0.31 eV (11%) over one laboratory's measurement. This stack's HSE06 barrier for electrons from GaN into amorphous SiO₂, at its (000-1) face, is 1.10 eV (52%) over one laboratory's measurement. A 4×4 k-mesh moved r²SCAN's formation energies of seven defects by up to 0.03 eV (about 1%) in a stack on Si that is 12 Å wide, and a Si vacancy's by 0.18 eV (about 5%) in one of 11 Å. The search for forms had one round unless the method says two, and it can miss a lower one, above all in a glass. After one round, a harder search put some charge over 0.1 eV lower in r²SCAN in 18 of 70 random defects, by 0.55 eV on average (19% of those formation energies) and up to 1.3. After two, a third round did so in 8 of 50 others, by 0.47 eV on average (23% of those formation energies) and up to 1.0. A state with fewer than two unpaired electrons had our DFT code's light search for lower electronic states, and its standard one lowered none of 180 such states. In 139 defects, VASP's r²SCAN levels on the same structures differed by 0.02 eV on average (0.8% of the first layer's HSE06 gap). In 73 cases drawn at random, a wider search from another seed found a passivated form over 0.1 eV lower in r²SCAN for 21, by up to 3.44 eV (74% of its binding energy). In 69 cases, VASP's r²SCAN binding energy on the same structures differed by 0.03 eV on average (0.5%).", "notes": ["Bare: At a level outside the gap of GaN, one of the two charges would in time give its carrier to those bands. It stays at the defect here, since this thin cell's gap is wider or its own atoms hold it.", "With the passivant: Other charges were tried only in r²SCAN, which gave none that HSE06 took up. This cell can't show a shallow level."], "conventions": "Edges, levels and orbitals count from each functional's own valence edge of GaN, where that layer comes nearest to the bare defect. A built-in field makes that edge vary with depth, which moves any energy that changes the charge. A binding energy is what it takes to remove the passivant, and a reaction energy is negative where passivation gives energy off. A solid element has its r²SCAN structure, a dense k-mesh, and no spin unless it's Cr, Mn, Fe, Co or Ni. A hybrid's energy for a metal is a doubtful zero, as the program often warned there of an unstable state, and its search lowered Co and Ni by 0.1 to 0.3 eV an atom. An energy at an edge or at mid-gap has the Fermi level there in GaN, and each defect in its lowest held charge. Atoms keep their numbers in the clean stack, added ones follow those, and z runs across the layers. Each near atom is at its periodic image nearest the defect, so a bond may cross the cell's edge. An IAO charge is an atom's charge in our DFT code's intrinsic atomic orbitals.", "band_edges_eV": {"HSE06": {"GaN": {"valence": 0.0, "conduction": 3.21}, "amorphous SiO₂": {"valence": -1.03, "conduction": 6.44}}, "HISS": {"GaN": {"valence": 0.0, "conduction": 4.06}, "amorphous SiO₂": {"valence": -1.33, "conduction": 7.21}}, "TASK": {"GaN": {"valence": 0.0, "conduction": 3.11}, "amorphous SiO₂": {"valence": -0.92, "conduction": 7.58}}, "r²SCAN": {"GaN": {"valence": 0.0, "conduction": 2.36}, "amorphous SiO₂": {"valence": -0.76, "conduction": 5.6}}, "G₀W₀ from HSE06, in the bulk crystal, on HSE06's scale, with no like correction to the defect's levels": {"known_error": "G₀W₀'s edges aren't shown to be better than the hybrids'. It has no vertex terms or vibrations, its gap of Si is 1.41 eV, or 26% over the 1.12 measured at room temperature, and a start from r²SCAN made seven crystals' gaps 6 to 15% narrower.", "GaN": {"valence": -0.8, "conduction": 3.11}}}, "reaction_energy_at_mid-gap_eV": {"exchanging atoms with hcp Zn and α-Ga": {"HSE06": 0.66, "HISS": 0.63, "r²SCAN": 0.52}}, "effect on the gap of GaN": {"bare, it has a deep level in the gap; with the passivant, it is neutral across the gap": ["HSE06", "HISS", "r²SCAN"]}, "lowest_held_charges_as_the_Fermi_level_rises_through_that_gap": {"bare": {"HSE06": ["+1", "0"], "HISS": ["+1", "0"], "TASK": ["+1", "0"], "r²SCAN": ["+1", "0"]}, "passivated": {"HSE06": ["0"], "HISS": ["0"], "r²SCAN": ["0"]}}, "charge_transition_levels_eV": {"bare": {"+1/0": {"HSE06": 2.93, "HISS": 3.41, "TASK": 2.37, "r²SCAN": 2.23}, "0/−1": {"HSE06": 3.57, "HISS": 4.19, "TASK": 3.29, "r²SCAN": 2.9}}, "passivated": "No deep level was found."}, "agreement_of_the_functionals": {"all_give_the_reaction_with_the_elements_one_sign": true, "all_give_one_effect_on_the_gap": true}, "bare_at_mid-gap_in_HSE06": [{"charge": "+1", "net_spin_moment_mu_B": 0, "atoms": [{"atom": "Ga138", "bonds_angstrom": {"N124": 1.868, "N125": 1.871, "N122": 1.89}, "bond_angles_degrees": [114.3, 116.5, 123.2], "iao_charge": 0.96, "iao_charge_in_the_clean_stack": 0.66}], "largest_move_of_a_host_atom_angstrom": {"within 5 Å": 0.4, "beyond": 0.11}, "included_correction_for_periodic_images_eV": 0.11}], "passivated_in_HSE06": [{"charge": "0", "net_spin_moment_mu_B": 0, "atoms": [{"atom": "Zn267", "bonds_angstrom": {"N125": 1.948, "N124": 1.952, "N122": 1.964}, "bond_angles_degrees": [112.2, 114.1, 122.2], "iao_charge": 1.46}], "new_bonds_angstrom": {"N122–Zn267": 1.96, "N124–Zn267": 1.95, "N125–Zn267": 1.95}, "largest_move_of_a_host_atom_angstrom": {"within 5 Å": 0.17, "beyond": 0.09}, "included_correction_for_periodic_images_eV": 0.0, "near_atoms_angstrom": {"Zn267": [0.0, 0.0, 0.0], "N125": [0.55, 1.83, -0.38], "N124": [1.34, -1.3, -0.57], "N122": [-1.86, -0.61, -0.21], "Ga107": [-1.74, -0.56, -2.29], "Ga110": [0.52, 1.78, -2.31], "N93": [0.01, 0.0, -2.97], "Ga109": [1.36, -1.3, -2.45], "Ga141": [-0.82, 3.0, 0.29], "Ga140": [3.02, -0.9, 0.21], "Ga137": [1.04, -2.98, 0.22], "Ga143": [2.22, 2.26, 0.46], "Ga148": [-3.09, 0.83, 0.13], "Ga136": [-2.28, -2.45, 0.23], "O151": [2.16, -1.94, 1.7], "N123": [-2.49, 2.5, -0.62], "H155": [-1.07, 2.96, 1.8]}}], "charges_tried_and_not_held_with_the_passivant": {"r²SCAN": {"+4": "a hole lay in the stack's own filled states, wholly or in part", "+3": "the charge or a change of bonds went elsewhere in the stack", "+2": "a hole lay in the stack's own filled states, wholly or in part", "+1": "a hole lay in the stack's own filled states, wholly or in part"}}, "run_times": ["r²SCAN relaxation in our DFT code, 5 runs (265 to 266 atoms): 59 to 323 s each on 16 vCPUs (AMD EPYC, Intel Xeon).", "search of the defect's forms with the learned potential PET-MAD, 2 runs (265 atoms): 128 to 291 s each on 16 vCPUs (AMD EPYC, Intel Xeon).", "r²SCAN single point with a search for lower states in our DFT code, 4 runs (265 to 266 atoms): 198 to 337 s each on 16 vCPUs (AMD EPYC).", "r²SCAN rough single points on the proposed forms in our DFT code, 3 runs (265 atoms): 120 to 196 s each on 16 vCPUs (AMD EPYC, AMD EPYC 9755).", "HSE06 relaxation in our DFT code (266 atoms): 371 s on 16 vCPUs (AMD EPYC).", "HSE06 single point with a search for lower states in our DFT code, 3 runs (265 to 266 atoms): 40 to 47 s each on one H200.", "HSE06 relaxation in our DFT code, 3 runs (265 atoms): 16 to 23 s each on one H200.", "HSE06 single point with a search for lower states in our DFT code, 2 runs (265 atoms): 40 to 44 s each on one H100.", "HISS single point with a search for lower states in our DFT code, 2 runs (265 atoms): 64 to 84 s each on one H100.", "HISS single point with a search for lower states in our DFT code, 3 runs (265 to 266 atoms): 71 to 97 s each on one H200.", "TASK single point with a search for lower states in our DFT code, 4 runs (265 to 266 atoms): 142 to 316 s each on 16 vCPUs (AMD EPYC).", "r²SCAN relaxation in our DFT code, 10 runs (265 atoms): 12 to 75 s each on one H100.", "r²SCAN single point with a search for lower states in our DFT code (265 atoms): 13 s on one H100.", "HSE06 relaxation in our DFT code (265 atoms): 18 s on one H100."]}